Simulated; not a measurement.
{"formula": "Y3PtAg2", "space_group": "P-3m1", "property": "plasma frequency and Fermi velocity", "method": {"name": "r²SCAN", "program": "The DFT code and BoltzTraP2 26.3.1", "known_error": "In our tests on 28 metals, its plasma frequencies missed the measured ones by 13% in the median and were mostly too high, most of all in the magnets Fe and FeSn, at 1.7 and 2.6 times the measured."}, "notes": ["BoltzTraP2 interpolated the bands from 394 irreducible k-points. The sums over the Fermi surface are at 300 K, without spin–orbit coupling. The plasma frequency is Drude's, unscreened. All electrons are taken to have one mean free path λ, which isn't calculated. Correlations that make electrons heavier are left out."], "values": {"plasma_frequency_eV": 4.12, "rms_fermi_velocity_1e5_m_per_s": 5.51, "resistivity_times_mean_free_path_1e-16_ohm_m2": 16.9, "lowest_plasma_frequency_eV": 4.11, "highest_plasma_frequency_eV": 4.13, "resistivity_times_mean_free_path_along_best_axis_1e-16_ohm_m2": 16.5, "resistivity_times_mean_free_path_along_worst_axis_1e-16_ohm_m2": 17.0}, "structure": {"cell": {"a": 5.036, "c": 6.212}, "sites": [["Y", "1a", 0, 0, 0], ["Y", "2d", "1/3", "2/3", 0.3506], ["Pt", "1b", 0, 0, 0.5], ["Ag", "2d", "1/3", "2/3", 0.8571]], "relaxed_in": "r²SCAN", "starting_structure": "a calculated one from the Alexandria database"}, "ground_state": {"method": "r²SCAN", "program": "dft", "energy_above_hull_meV_per_atom": 14, "magnetic_order": "none"}, "notes_on_the_results": {"notes": ["The plasma frequency is 4.13 eV in the ab plane and 4.11 along c, with a root mean square of 4.12. On their own k-mesh, these sums have 0.49 states per eV and atom at the Fermi level.", "The resistivity times λ is 17.0 × 10⁻¹⁶ Ω m² in the ab plane and 16.5 along c, with a harmonic mean of 16.9."]}, "run_times": {"this_property": ["r²SCAN single point with band energies, 2 runs (6 atoms, 448 k-points): 13 s (bands at 62 k-points) and 18 s (bands at 181 k-points) on 4 vCPUs (AMD EPYC).", "r²SCAN single point with band energies, 3 runs (6 atoms, 448 k-points): from 9 s (bands at 320 k-points) to 10 s (bands at 394 k-points) on 16 vCPUs (AMD EPYC), summing to 29 s.", "BoltzTraP2, band interpolation and Boltzmann transport, 3 runs (6 atoms, 5 bands): from 5 s (62 irreducible k-points) to 7 s (394 irreducible k-points) on 4 vCPUs, summing to 17 s.", "Together these used 11 vCPU-minutes."]}}